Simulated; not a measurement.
{"formula": "La2Ta3O8S2", "space_group": "Pnnm", "property": "relaxed structure and formation energy", "method": {"name": "r²SCAN", "program": "dft", "known_error": "On oxides and halides in our tests, it missed measured formation enthalpies by 0.07 eV per atom and volumes by 1% on average. Its competing phases and elements may have used any of our builds. Put on one zero, their energies agreed within 0.13 meV per atom in nine of ten, but about one magnetic run in fifty ended in another state."}, "notes": ["A learned potential took the relaxation's first steps, and DFT finished it. No distortion of lower symmetry was looked for, except any that an order of spins or orbitals brings, so the crystal may be unstable against one.", "The values with spin–orbit coupling rest on a further run, with no atom moved. All the others leave it out.", "The hull is built from a list of measured and predicted phases of these elements, in the same method. Most of those were relaxed by a learned potential and then loosely by DFT, which in a few left the potential's cell as it was.", "In our tests the cohesive energies of 22 transition metals missed by 0.4 eV per atom on average, and a compound carries its elements' errors in proportion.", "A label such as La1 counts that element's sites, in the structure's order.", "Our list of phases has no other structure of this formula, so none was compared.", "The gap in r²SCAN is typically 20 to 30% too narrow, by our tests."], "structure": {"cell": {"a": 9.893, "b": 11.83, "c": 7.657}, "sites": [["La", "4g", 0.2055, 0.3353, 0], ["La", "4g", 0.2713, 0.8449, 0], ["Ta", "4e", 0, 0, 0.287], ["Ta", "8h", 0.1365, 0.5809, 0.2502], ["O", "4g", 0.1332, 0.554, 0], ["O", "4g", 0.3493, 0.0498, 0], ["O", "8h", 0.0558, 0.3976, 0.2559], ["O", "8h", 0.1969, 0.9756, 0.2656], ["O", "8h", 0.2129, 0.7226, 0.25], ["S", "4g", 0.0195, 0.1327, 0], ["S", "4g", 0.4822, 0.6536, 0]], "relaxed_in": "r²SCAN", "before_relaxation": {"source": "a calculated one from the Materials Project", "space_group": "Pnnm", "cell": {"a": 9.965, "b": 11.898, "c": 7.7}, "sites": [["La", "4g", 0.2069, 0.3356, 0], ["La", "4g", 0.2701, 0.8453, 0], ["Ta", "4e", 0, 0, 0.2864], ["Ta", "8h", 0.1364, 0.5809, 0.2502], ["O", "4g", 0.134, 0.5536, 0], ["O", "4g", 0.349, 0.0492, 0], ["O", "8h", 0.0562, 0.397, 0.2555], ["O", "8h", 0.197, 0.975, 0.2654], ["O", "8h", 0.2131, 0.7234, 0.25], ["S", "4g", 0.0189, 0.1322, 0], ["S", "4g", 0.4821, 0.6531, 0]]}}, "values": {"formation_energy_eV_per_atom": -3.098, "energy_above_hull_meV_per_atom": 0, "cohesive_energy_eV_per_atom": 7.12, "band_gap_eV": 1.17, "gap_is_direct": false, "least_direct_gap_eV": 1.19, "density_g_per_cm3": 7.51, "volume_Å3_per_atom": 14.94, "magnetic_order": "none", "formation_energy_with_spin_orbit_eV_per_atom": -3.096, "band_gap_with_spin_orbit_eV": 1.15, "least_direct_gap_with_spin_orbit_eV": 1.17, "dimensions_of_bonding": 3, "is_polar": false, "nearest_neighbours_Å": {"Ta–O": 1.84, "Ta–S": 2.45, "La–O": 2.47}, "neighbours": {"La1 and La2": "7 O at 2.47 to 2.68 Å and 2 S at 2.89 to 3.09 Å [more O from 3.60 Å]", "Ta1": "2 O at 1.98 Å (170° apart) and 4 S (2 at 2.45 and 2 at 2.71 Å) [TaO₂S₄ octahedron, uneven bonds, angles 71 to 96°]", "Ta2": "6 O at 1.84 to 2.31 Å [TaO₆ octahedron, uneven bonds, angles 73 to 107°]", "O1 and O2": "2 Ta at 1.94 to 1.95 Å (157 to 161° apart) and 1 La at 2.54 to 2.68 Å", "O3": "2 Ta at 1.92 and 2.31 Å (103° apart) and 2 La at 2.56 and 2.61 Å", "O4": "2 Ta at 1.98 and 2.07 Å (135° apart) and 2 La at 2.63 and 2.66 Å", "O5": "1 Ta at 1.84 Å and 2 La at 2.47 Å", "S1 and S2": "2 Ta at 2.45 to 2.71 Å and 2 La at 2.89 to 3.09 Å"}, "shortest_distances_of_other_pairs_Å": {"Ta–Ta": 3.26, "La–Ta": 3.5, "La–La": 3.84}, "lowest_mixture_of_other_formulas": [{"formula": "LaTa3O9", "space_group": "P2_1/m", "share_of_atoms": 0.627, "formation_energy_eV_per_atom": -3.315, "structure_is_by_analogy": true}, {"formula": "La8Ta7S22", "space_group": "Ccc2", "share_of_atoms": 0.164, "formation_energy_eV_per_atom": -1.991, "structure_is_by_analogy": true}, {"formula": "LaTaO4", "space_group": "P2_1/c", "share_of_atoms": 0.145, "formation_energy_eV_per_atom": -3.521, "structure_is_from": "the Materials Project"}, {"formula": "La10OS14", "space_group": "I4_1/acd", "share_of_atoms": 0.064, "formation_energy_eV_per_atom": -2.622, "structure_is_from": "the Materials Project"}], "energy_above_that_mixture_meV_per_atom": -15}, "notes_on_the_results": {"notes": ["Through its 7 O and 2 S, each La shares faces with 2 La and 2 Ta, edges with 2 Ta, and corners with 2 La and 6 Ta. Through its 2 O and 4 S, Ta1 shares edges with 4 La and 2 Ta, and corners with 4 La and 2 Ta (Ta–O–Ta 135°). Through its 6 O, Ta2 shares faces with 2 La, an edge with 1 Ta, and corners with 4 La and 3 Ta (Ta–O–Ta 135 to 161°).", "The formation energy is relative to double hcp La, bcc Ta, O₂ molecules and orthorhombic S₈.", "The relaxed crystal is itself among the listed phases, one from the Materials Project, and the Materials Project or the COD lists a sample in its space group.", "No lower state came from starting with parallel or opposed spins.", "The band gap is indirect, from Γ to the zone-boundary point k = (0.5, 0, 0). The least direct gap lies at the zone-boundary point k = (0.5, 0, 0). Here k is in the reciprocal axes of the conventional cell."]}, "run_times": {"relaxation_and_ground_state": ["The learned potential PET-MAD, first guess at the structure, which DFT may not use (60 atoms): 15 s on 4 vCPUs (AMD EPYC).", "r²SCAN single point, 3 runs (60 atoms): from 23 s (8 k-points, spin-polarised, light settings) to 27 s (12 k-points, spin-polarised) on 16 vCPUs (AMD EPYC), summing to 75 s.", "r²SCAN single point, 2 runs (60 atoms, 8 k-points): 26 s (light settings) and 32 s on 4 vCPUs (AMD EPYC).", "r²SCAN relaxation (60 atoms, 24 k-points, 8 steps): 44 s on 16 vCPUs (AMD EPYC).", "r²SCAN single point with band energies, 4 runs (60 atoms, 12 k-points): from 21 s (bands at 10 k-points) to 54 s (bands at 48 k-points) on 16 vCPUs (AMD EPYC), summing to 2.3 min.", "r²SCAN+SOC single point with band energies (60 atoms, 8 k-points, bands at 11 k-points): 79 s on 16 vCPUs (AMD EPYC).", "Together these used 94 vCPU-minutes."]}}